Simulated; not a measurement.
{"property": "local vibrational modes of a defect", "host": "bulk 2H-WSe₂", "formula": "WSe2", "defect": "P on a site of Se paired with Re on a site of W", "symbol": "P_Se–Re_W", "charge": "0", "space_group_of_the_host": "P6_3/mmc", "series": ["Local modes of P on a site of Se paired with another defect, in bulk 2H-WSe₂", "Local modes of P_Se–Re_W in bulk 2H-WSe₂, by charge", "Local modes of P_Se–Re_W(0) across hosts"], "method": "Every value is calculated by DFT, and not measured, in the plane-wave PAW program VASP 6.6.1, and is in the meta-GGA r²SCAN unless it's under another method's name. The cell has 72 sites, on the measured lattice (Schutte et al., Journal of Solid State Chemistry, 1987, doi:10.1016/0022-4596(87)90057-0), with one mean-value k-point, a cutoff of 500 eV and the PAW files P_GW, Re_pv, Se_GW and W_sv_GW. Each run began with a rough one in PBEsol. The form and spin that it starts from were the lowest at this charge in HSE06, in a search of many sites, shapes and spins in our DFT code, on an earlier build, in which this charge is stable for some Fermi levels. That leaves out states whose carrier spreads into the host's bands. Such a search misses a lower form in about 4% of cases. r²SCAN relaxed that start, and moved the light atom (P#1) by ±0.02 Å along three axes. The other force constants began as the perfect supercell's in r²SCAN, with guessed springs for new bonds. Those that a local mode needs were then calculated, by further moves along it, until at least 95% of it lay along calculated moves. That analysis is by our own code. To compare methods, the screened hybrid HSE06 and the GGAs PBEsol and RPBE were each set to relax the defect in that cell, and to move it there along the highest of those modes, up to three (only the highest of a degenerate set), allowing for a small change in their shape. All keep that one lattice. Each method's own would change its values. There is no dispersion term, spin–orbit coupling, temperature or zero-point expansion of the lattice.", "lab_check": "For modes of heavier atoms, r²SCAN passed a check against 45 measured lines in semiconductors, with none in an oxide. It found no mode for one. Its harmonic values of the rest were 2.0% off on average and 9% at worst, and its changes between defects in one host were 8% off, with the right sign in 269 of the 270 that were over 3%. HSE06 was about 2% off, and PBEsol and RPBE 3 to 4% too low. Over both H and heavier atoms, 45 isotope shifts were 4.6% off. Most of the measured lines were read in abstracts, reviews and tables, and no mode in a gap of the host's bands was among them.", "known_error": "In 95 defects in oxides, nitrides and other crystals with wide gaps, a cell of about twice this size changed local modes by 0.5% on average and 2.6% at most, but for one that relaxed otherwise. A 2×2×2 k-mesh changed those of about 120 defects by 0.2% on average and 3% at most. Harder PAW files at 950 eV changed 115 defects' modes by 0.5% on average and 7% at most. Moving every atom changed three defects' by at most 0.2%. A mode near a band's edge can count as local in one cell and not in another, and one can be missed if it's weakly localised, above all in a gap, or if it lies mostly on a displaced neighbour. Under 1,000 cm⁻¹ HSE06's values, which come from its forces, are now and then rough. ", "definitions": "A local mode here lies outside the perfect crystal's phonon bands (over 1% above their top, or in a gap and 2.5% clear of them), and has at least 30% of its kinetic energy on the light atoms and their neighbours. The defect's other atoms may have modes of their own, which are given apart, and only where they were calculated and lie over 2% above the bands. The point group is that of the atoms within about 3 Å of the defect, to 0.05 Å. Modes that it makes degenerate are given as one, at their mean, since the cell's shape and its k-points can split them, and can lower the point group too. Wavenumbers are harmonic unless they're called anharmonic, and are for each element's commonest isotope. Whether a mode shows in infrared absorption or Raman scattering isn't calculated. A light atom's force constants and own wavenumbers are with every other atom held, along its three principal axes, and aren't lines of a spectrum. Its quartiles are those of the wavenumbers among which its kinetic energy along that axis is shared once all atoms move. Inside the host's bands these are rough, since they rest mostly on the perfect crystal's force constants, and are no sharp lines. A small v is a vacancy.", "structure_in_r²SCAN": {"shape": "One P lies on a 3-fold site of Se, with 1 Re at 2.42 Å and 2 W at 2.43 Å. One Re lies on a 6-fold site of W, with 1 P at 2.42 Å, 5 Se at 2.50 to 2.52 Å and 2 W at 3.21 Å. Those two atoms are 2.42 Å apart.", "point_group": "Cs", "atoms_Å": {"P#1": "0.000 0.000 0.000", "Re#2": "-0.005 1.840 -1.576", "W#3": "1.600 -0.935 -1.574", "W#4": "-1.605 -0.937 -1.571"}, "largest_force_left_eV/Å": 0.009}, "electrons_in_r²SCAN": {"net_spin_μB": 0, "least_gap_within_one_spin_at_the_k_point_eV": 1.6, "energies_of_other_net_spins_above_it_unrelaxed_eV": {"2 μB": 1.54}}, "top_of_the_host's_phonon_bands_in_r²SCAN": "313 cm⁻¹, from the force constants of a perfect cell of 120 sites. Those lack the long-range field of the longest longitudinal optical waves, which may lie higher, or in a gap. Without that field a gap among the optical bands can also close, and a mode in it then isn't listed.", "local_modes": [{"r²SCAN_wavenumber_cm⁻¹": 387, "degeneracy": 1, "lies": "24% above the host's phonon bands", "shares_of_its_kinetic_energy": {"P#1": 0.88, "W#3": 0.04, "W#4": 0.04, "Re#2": 0.02}, "moves_for_a_longest_of_1": {"P#1": "-0.03 0.09 1.00", "Re#2": "0.00 0.03 -0.06", "W#3": "0.05 -0.03 -0.07", "W#4": "-0.04 -0.03 -0.07"}, "changes_of_bonds_with_those_moves": {"P#1–Re#2": 0.64, "P#1–W#3": 0.78, "P#1–W#4": 0.74}, "direction_of_P#1's_move": "5° from the c axis", "by_method_cm⁻¹": {"r²SCAN": 387, "HSE06": 394, "PBEsol": 374, "RPBE": 376}, "methods'_range_as_%_of_their_mean": 5.2}, {"r²SCAN_wavenumber_cm⁻¹": 342, "degeneracy": 1, "lies": "9% above the host's phonon bands", "shares_of_its_kinetic_energy": {"P#1": 0.88, "W#3": 0.06, "W#4": 0.04}, "moves_for_a_longest_of_1": {"P#1": "-0.94 0.33 -0.06", "Re#2": "0.03 -0.03 0.02", "W#3": "0.07 -0.04 -0.06", "W#4": "0.07 0.00 0.05"}, "changes_of_bonds_with_those_moves": {"P#1–Re#2": -0.33, "P#1–W#3": 0.81, "P#1–W#4": -0.6}, "direction_of_P#1's_move": "87° from the c axis", "by_method_cm⁻¹": {"r²SCAN": 342, "HSE06": 342, "PBEsol": 327, "RPBE": 330}, "methods'_range_as_%_of_their_mean": 4.4}, {"r²SCAN_wavenumber_cm⁻¹": 336, "degeneracy": 1, "lies": "7% above the host's phonon bands", "shares_of_its_kinetic_energy": {"P#1": 0.88, "Re#2": 0.06, "W#4": 0.04}, "moves_for_a_longest_of_1": {"P#1": "-0.34 -0.94 0.08", "Re#2": "0.01 0.08 -0.06", "W#4": "0.04 0.05 0.05"}, "changes_of_bonds_with_those_moves": {"P#1–Re#2": 0.87, "P#1–W#3": -0.1, "P#1–W#4": -0.61}, "direction_of_P#1's_move": "86° from the c axis", "by_method_cm⁻¹": {"r²SCAN": 336, "HSE06": 339, "PBEsol": 321, "RPBE": 324}, "methods'_range_as_%_of_their_mean": 5.6}], "light_atoms_in_r²SCAN": [{"atom": "P#1", "neighbours_Å": {"Re#2": 2.423, "W#3": 2.431, "W#4": 2.434}, "principal_axes": [{"axis": "-0.02 0.08 1.00", "force_constant_eV/Å²": 15.5, "own_wavenumber_cm⁻¹": 369, "quartiles_cm⁻¹": [390, 390, 390]}, {"axis": "0.91 -0.40 0.05", "force_constant_eV/Å²": 12.1, "own_wavenumber_cm⁻¹": 326, "quartiles_cm⁻¹": [340, 340, 340]}, {"axis": "0.41 0.91 -0.06", "force_constant_eV/Å²": 11.7, "own_wavenumber_cm⁻¹": 320, "quartiles_cm⁻¹": [340, 340, 340]}]}], "bonds_by_method_Å": {"P#1–Re#2": {"r²SCAN": 2.423, "HSE06": 2.422, "PBEsol": 2.427, "RPBE": 2.437}}, "host_crystal": {"primitive_cell_Å": ["3.2820 0.0000 0.0000", "-1.6410 2.8423 0.0000", "0.0000 0.0000 12.9600"], "supercell_matrices": {"72 sites": [[-2, 2, 0], [-4, -2, 0], [1, 0, 1]]}}, "run_times": ["r²SCAN relaxation, force constants and local modes, in VASP, in the small cell (72 atoms): 1,972 s on 16 vCPUs (AMD EPYC).", "HSE06 relaxation and displacements, in VASP, in the small cell (72 atoms): 4,618 s on 32 vCPUs (Intel Xeon).", "PBEsol relaxation and displacements, in VASP, in the small cell (72 atoms): 709 s on 16 vCPUs (AMD EPYC).", "RPBE relaxation and displacements, in VASP, in the small cell (72 atoms): 1,171 s on 16 vCPUs (AMD EPYC).", "r²SCAN single point at another spin, in VASP, in the small cell (72 atoms): 247 s on 32 vCPUs (AMD EPYC)."]}